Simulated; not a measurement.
{"formula": "PdCrSe4", "space_group": "C2/m", "property": "Bader charges", "method": {"name": "r²SCAN+rVV10, with Bader's analysis of the density", "program": "our DFT code", "known_error": "In our tests on over 100 crystals, our DFT code's and VASP's mean charges of an element differed by 0.01 e in the median, and by about 0.3 e at most, in perchlorates, where our DFT code's match a calculation with all the electrons."}, "notes": ["Sites are numbered by element in the order of the structure's list, and are given only where an element's atoms differ by 0.05 e or more.", "A Bader charge is not an oxidation state: in a salt it's usually smaller, and in an alloy it also counts how the atoms share the space.", "Our own script averages the atoms' charges, and gives any maximum of the density on a bond between two like atoms of a non-metal or metalloid to those atoms.", "Electrons between the atoms, as in an electride, count as an atom's unless the density has a maximum there.", "The remaining notes are on the crystal's structure and ground state.", "Without a U, r²SCAN+rVV10 can turn an insulating sulfide or selenide with moments into a metal, as r²SCAN did GaV₄S₈ in our tests, though most such metals had no gap in HSE06 either.", "r²SCAN+rVV10 can give a metal moments that are too large, or that the real one lacks, and can choose the wrong order."], "values": {"mean_charges_e": {"Pd": 0.3, "Cr": 1.21, "Se": -0.38}, "charges_of_unlike_sites_e": {"Se1": -0.45, "Se2": -0.3}, "mean_basin_volumes_Å3": {"Pd": 15.5, "Cr": 10.4, "Se": 24.0}}, "structure": {"cell": {"a": 12.227, "b": 3.658, "c": 6.319, "beta": 120.37}, "sites": [["Pd", "2a", 0, 0, 0], ["Cr", "2d", 0, 0.5, 0.5], ["Se", "4i", 0.1275, 0, 0.4612], ["Se", "4i", 0.371, 0, 0.042]], "relaxed_in": "r²SCAN+rVV10", "starting_structure": "a calculated one from the Alexandria database"}, "ground_state": {"method": "r²SCAN+rVV10", "program": "our DFT code", "energy_above_hull_meV_per_atom": 34, "magnetic_order": "antiferromagnetic"}, "run_times": {"this_property": ["Our DFT code, r²SCAN+rVV10 single point with Bader charges (12 atoms, 384 k-points, spin-polarised): 44 s on 16 vCPUs (AMD EPYC)."]}}